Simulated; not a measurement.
{"formula": "TlGaSe2", "space_group": "I4/mcm", "property": "band gap under pressure", "method": {"name": "r²SCAN+rVV10, from cells of slightly less and more volume with the shape and atoms relaxed, at 0 K", "program": "dft", "known_error": "In our tests of r²SCAN on nine mostly stiff crystals without moments, the gap's dE/d ln V was on average 1.0 eV from the measured one and its dE/dP 7 meV per GPa, though a soft crystal's error per GPa can be many times that."}, "notes": ["The slopes leave out spin–orbit coupling, which can change them.", "The remaining notes are on the crystal's structure and ground state.", "The measured crystal that matches it was made under high pressure, and may be only metastable at normal pressure.", "Without spin–orbit coupling, a narrow gap in r²SCAN+rVV10 of a compound of Sb, Te, Hg or Tl can be too wide as well as too narrow.", "With spin–orbit coupling a gap in r²SCAN+rVV10 is usually too narrow, so it needn't be nearer the real one than the gap without."], "structure": {"cell": {"a": 8.025, "c": 6.42}, "sites": [["Tl", "4a", 0, 0, 0.25], ["Ga", "4b", 0, 0.5, 0.25], ["Se", "8h", 0.1613, 0.6613, 0]], "relaxed_in": "r²SCAN+rVV10", "starting_structure": "a measured one from the Crystallography Open Database"}, "values": {"gap_slope_with_pressure_meV_per_GPa": -76.5, "gap_slope_with_log_volume_eV": 2.62, "least_direct_gap_slope_with_log_volume_eV": 2.62, "hydrostatic_bulk_modulus_GPa": 34.3}, "ground_state": {"method": "r²SCAN+rVV10", "program": "dft", "energy_above_hull_meV_per_atom": 0, "band_gap_eV": 0.74, "band_gap_with_spin_orbit_eV": 0.53, "magnetic_order": "none"}, "notes_on_the_results": {"notes": ["With 2% less and more volume (steps of 0.02 in ln V), and the shape and atoms relaxed, the pressure changes by +0.72 and −0.65 GPa, which is a bulk modulus of 34.3 GPa. Each 1% of volume changes a by 0.41% and c by 0.19%.", "The r²SCAN+rVV10 gap changes by −55 meV when squeezed and by +50 meV when stretched, so dE/d ln V is 2.62 eV and dE/dP is −76.5 meV per GPa.", "The gap stays direct, so the least direct gap has nearly the same slope."]}, "run_times": {"this_property": ["r²SCAN+rVV10 relaxation in a fixed cell, 5 runs (8 atoms, 192 k-points): from 6 s (1 step) to 13 s (3 steps) on 16 vCPUs (AMD EPYC), summing to 47 s.", "r²SCAN+rVV10 single point with band energies, 3 runs (8 atoms, 5×5×5 k-mesh, bands at 25 k-points): 10 to 11 s each on 4 vCPUs (AMD EPYC), summing to 31 s.", "Together these used 15 vCPU-minutes."]}}